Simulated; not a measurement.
{"formula": "BaCl2", "space_group": "Pnma", "property": "Bader charges", "method": {"name": "r²SCAN+rVV10, with Bader's analysis of the density", "program": "our DFT code", "known_error": "In our tests on over 100 crystals, our DFT code's and VASP's mean charges of an element differed by 0.01 e in the median, and by about 0.3 e at most, in perchlorates, where our DFT code's match a calculation with all the electrons."}, "notes": ["A Bader charge is not an oxidation state: in a salt it's usually smaller, and in an alloy it also counts how the atoms share the space.", "Our own script averages the atoms' charges, and gives any maximum of the density on a bond between two like atoms of a non-metal or metalloid to those atoms.", "The remaining notes are on the crystal's structure and ground state.", "The gap of a halide in r²SCAN+rVV10 is typically 25 to 35% too narrow, by our tests."], "structure": {"cell": {"a": 7.823, "b": 4.704, "c": 9.423}, "sites": [["Ba", "4c", 0.2486, 0.25, 0.1195], ["Cl", "4c", 0.0306, 0.25, 0.8284], ["Cl", "4c", 0.1435, 0.25, 0.4315]], "relaxed_in": "r²SCAN+rVV10", "starting_structure": "a measured one from the Crystallography Open Database"}, "values": {"mean_charges_e": {"Ba": 1.61, "Cl": -0.81}, "mean_basin_volumes_Å3": {"Ba": 25.8, "Cl": 30.5}}, "ground_state": {"method": "r²SCAN+rVV10", "program": "our DFT code", "energy_above_hull_meV_per_atom": 0, "magnetic_order": "none"}, "run_times": {"this_property": ["Our DFT code, r²SCAN+rVV10 single point with Bader charges (12 atoms, 108 k-points): 22 s on 4 vCPUs (AMD EPYC)."]}}